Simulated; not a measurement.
{"formula": "La3CuSiSe7", "space_group": "P6_3", "property": "point defect", "of": {"defect": "P on Si's site"}, "method": {"name": "HSE06 supercell at one k-point, with the atoms held where r²SCAN+rVV10 left them after a search in PBEsol, and corrected for its size", "program": "VASP 6.6.1, with our DFT code for the band gap and the permittivities, and pydefect 0.10.1 for the correction"}, "notes": ["Charges from +1 to −3 were calculated, in a supercell of 48 atoms whose images lie 10.7 Å apart. There, at one mean-value k-point, away from Γ, VASP relaxed 20 defect structures with PBEsol, and then, with r²SCAN+rVV10, the best at each charge that the defect held. A relaxation stops, often at its first step in the second functional, once it is predicted to gain under 4 meV more in the first or 8 meV in the second, and that gain is counted. One that runs out of steps may have up to 50 meV left. The size correction (after Kumagai and Oba) uses a static permittivity of 14.6 to 15.7 by axis.", "Only the nearest neighbours are listed, so longer bonds may be left out.", "The remaining notes are on the crystal's structure and ground state.", "r²SCAN+rVV10 puts Cu's and Ag's filled d levels too high, so such a compound's gap is typically 0.6 to 1.1 eV too narrow, and can close."], "caution": "Some of these results are doubtful; see the notes after them.", "structure": {"cell": {"a": 10.713, "c": 6.099}, "sites": [["La", "6c", 0.1281, 0.3565, 0], ["Cu", "2a", 0, 0, 0.4748], ["Si", "2b", "1/3", "2/3", 0.5874], ["Se", "2b", "1/3", "2/3", 0.2191], ["Se", "6c", 0.0899, 0.2516, 0.4855], ["Se", "6c", 0.1079, 0.5837, 0.7292]], "relaxed_in": "r²SCAN+rVV10", "starting_structure": "a calculated one from the Materials Project"}, "values": {"host_band_gap_eV": 2.27, "stable_charges": null, "transition_levels": [{"charges": "+1/-1", "above_valence_band_eV": null, "below_conduction_band_eV": null}]}, "ground_state": {"method": "r²SCAN+rVV10", "program": "our DFT code", "energy_above_hull_meV_per_atom": 0, "magnetic_order": "none"}, "notes_on_the_results": {"notes": ["VASP then ran HSE06 on four of the defect's structures and on the perfect cell, with the atoms held. Those are the states that were stable in r²SCAN or might become so, and the hybrid hasn't tested any other charge. The valence-band top is the perfect cell's highest level, moved by r²SCAN's step from its k-point to the true top, and the gap of 2.3 eV is HSE06's by our DFT code.", "As the Fermi level rises through the gap, the defect's charge seems to go from +1 to −1. (+1/−1) isn't settled: at a charge of 0, the search for a trapped electron found only one that has at most a quarter of its orbital on any one atom, and whose depth this method can't give. Such a carrier can still be a small polaron that one atom shares with its neighbours. By r²SCAN or r²SCAN+rVV10, with the self-interaction taken out, most that we examined had over two thirds of their orbital on seven atoms. Whatever that state's energy, the charges +1 and −1 cross 1.64 eV above the valence-band top and 0.64 eV below the conduction-band bottom, so the donor level is at least that deep. The charge of −1 may not be stable at all, since the state at a charge of 0 may lie lower.", "Counting from the valence-band top, the study from r²SCAN+rVV10's energies, in the same gap, has (+1/−1) unsettled at 1.51 eV.", "At a charge of +1, it has 4 Se at 2.20 to 2.24 Å, where Si had 4 Se at 2.25 to 2.29 Å. At a charge of −1, it has 3 Se at 2.22 to 2.30 Å, where Si had 4 Se at 2.25 to 2.29 Å (of which 1 Se is now 3.87 Å away), and lies 1.4 Å off the site.", "Much of the conduction-band bottom lies on La, whose 4f levels r²SCAN+rVV10 misplaces, so the defect's levels are less sure than usual."], "on_the_method": {"known_error": "Twenty donors' levels were 0.13 eV from measured ones on average, but the eight deeper than 0.1 eV were 0.3 off and the worst 1.2."}}, "run_times": {"this_property": ["Our DFT code, r²SCAN single point (24 atoms, 36 k-points): 43 s on 4 vCPUs (AMD EPYC).", "Our DFT code, r²SCAN single point (24 atoms, 96 k-points): 17 s on 16 vCPUs (AMD EPYC).", "Our DFT code, r²SCAN single point with band energies, 2 runs (24 atoms, 36 k-points): 35 s (bands at 37 k-points) and 36 s (bands at 27 k-points) on 16 vCPUs (AMD EPYC).", "Our DFT code, HSE06 single point with band energies (24 atoms, 36 k-points, bands at 3 k-points): 6.8 min on 32 vCPUs (AMD EPYC).", "Our DFT code, r²SCAN single point with band energies (24 atoms, 45 k-points, bands at 4 k-points): 44 s on 4 vCPUs (AMD EPYC).", "Our DFT code, r²SCAN DFPT Γ-point phonons, permittivity and Born charges with their ground state (24 atoms, 45 k-points, further k-points of its own for the field's response): 3.4 min on 16 vCPUs (AMD EPYC).", "pydefect, finite-size charge corrections, 28 runs: 2 to 4 s each on 4 vCPUs (AMD EPYC), summing to 65 s.", "Its runs, timed or not, include those on the perfect crystal, and the semilocal search for the defect's structures."]}}